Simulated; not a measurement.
{"formula": "Ca4PtAu", "space_group": "C2/c", "property": "Mössbauer parameters", "of": {"nucleus": "197Au"}, "method": {"name": "r²SCAN", "program": "dft", "known_error": "Those of linear gold(I) were 11 to 38% too small, and those of square-planar gold(III) up to 1.9 mm/s off, most of all where the measured one is near zero."}, "notes": ["Spin–orbit coupling is left out, which can move the gradients at and beside Pt and Au. In our tests it moved some heavy elements' by next to nothing, and Bi's in Bi₂Se₃ by over half.", "The line was fitted to shifts from −1.47 to +2.45 mm/s, so one outside that range may be further off."], "values": {"sites": {"Au": {"isomer_shift_mm_per_s": null, "quadrupole_splitting_mm_per_s": 0.77, "Vzz_1e21_V_per_m2": 7.29, "asymmetry": 0.0, "Vzz_axis": "at 33° to its shortest bond (to Ca)"}}}, "structure": {"cell": {"a": 9.357, "b": 13.483, "c": 6.689, "beta": 124.38}, "sites": [["Ca", "8f", 0.1214, 0.1754, 0.0903], ["Ca", "8f", 0.2026, 0.4415, 0.2667], ["Pt", "4e", 0, 0.0043, 0.25], ["Au", "4e", 0, 0.6357, 0.25]], "relaxed_in": "r²SCAN", "starting_structure": "a calculated one from the Alexandria database"}, "ground_state": {"method": "r²SCAN", "program": "dft", "energy_above_hull_meV_per_atom": 32, "magnetic_order": "none"}, "notes_on_the_results": {"notes": ["The parameters are for atoms at rest. Velocities are for the γ ray of 77.3 keV. The splitting has the sign of eQVzz, for the ground level's tabulated quadrupole moment Q of +547 mb (Stone, IAEA, INDC(NDS)-0833, 2021).", "At Au the isomer shift comes out as +7.04 mm/s.", "By Löwdin's projections in the DFT code, Au's d orbitals hold 9.69 electrons, and dxy + dx²−y² − (dxz + dyz)/2 − dz² is +0.01, with z along the axis of Vzz. These counts move charge from anions to cations, so they compare only between sites with like neighbours, and to about 0.03 electron. A positive imbalance makes Vzz more positive, but uneven p orbitals, which aren't counted, often outweigh it.", "The isomer shift is against a source in Pt, from the density at the nucleus by a straight line that is fitted to the measured shifts of 12 sites. It misses those by nearly a fifth of their range, so the shift isn't given as a value."]}, "run_times": {"this_property": ["r²SCAN single point with electric field gradients (12 atoms, 588 k-points): 2.6 min on 4 vCPUs (Intel Xeon).", "r²SCAN single point with electric field gradients on a coarser k-mesh as a check (12 atoms, 288 k-points): 70 s on 4 vCPUs (Intel Xeon).", "r²SCAN single point (12 atoms, 288 k-points): 22 s on 16 vCPUs (AMD EPYC).", "Together these used 21 vCPU-minutes."]}}